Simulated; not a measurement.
{"material": "amorphous Al₂Si₂O₇ on Si", "family": "amorphous insulators on silicon, germanium and other cubic channels", "design": {"channel": "Si", "host": "Si", "guest": "Al", "share": 0.5, "nitrogen": 0}, "what": "one periodic stack of amorphous Al₂Si₂O₇ and Si(001), with two interfaces", "formula": "Al24O100Si112", "method": "A stack is periodic, with two abrupt interfaces on Si(001), and has no native oxide, interlayer, hydrogen or fixed charge. The insulator has just enough extra anions to take the electrons of the faces' cut bonds. The insulator was melted and quenched between the faces by the learned potential PET-MAD, with every mass set to 25 u, under restraints that keep the channel whole, its back bonds free of anions, the anions apart and the film unpolarised. Then r²SCAN relaxed it for up to about eight steps at one k-point, with the channel's inner planes held, and lined up the two sides by the potentials at their atoms. The insulator's edges are medians over 6 cells of the glass alone, which PET-MAD quenched and r²SCAN relaxed. They are from PBE0 with 1/ε∞ of exact exchange, in one snapshot of PET-MAD's zero-point and 300 K vibrations. The channel's edges are HSE06's at r²SCAN's lattice, with the valence edge raised as spin–orbit coupling raises r²SCAN's. The code is our DFT code, but for the channel's lattice and spin–orbit shift and the glass's ε∞, which are VASP's.", "check_against_measurements": {"summary": "This method failed its check, against internal photoemission from one group on 12 channels and photoemission from seven groups on silicon. Between channels, a change in the insulator's conduction edge over the channel's valence edge was 0.68 eV off (root mean square), where 0.5 was allowed and predicting no change gives 0.70. A change of insulator was 0.69 eV off for electrons, against 0.64, and 0.87 for holes, against 0.92. Without silica, both were about twice as far off as predicting no change. Against internal photoemission, the conduction edges of insulators other than silica lay 0.5 eV too low on silicon, on average, and 0.5 eV too high on germanium. Barriers for holes were 0.7 eV too high on average, and Al₂O₃'s and HfO₂'s on silicon 0.9 to 2.3 eV too high. Nine of the alloy channels weren't compared, SiGe among them. The channel's gap, which the barrier for electrons subtracts, is unchecked, as are the density, the permittivity and the bonds.", "properties": {}}, "caveats": ["The potential feels no long-range field, and it sets where the ions near the interface end up, and so the interface's dipole. Melting eight pairs again in r²SCAN moved their mean barriers by up to 0.7 eV, and the standard errors leave that out.", "A stack has a gap if r²SCAN gives it over 0.3 eV at its one k-point. The others are averaged in, and the mean is unsound if they are the majority.", "By our own rule, a cell is partly crystallised if its cations' strongest Bragg peak is over half a perfect crystal's. Glassy ones have 0.15 to 0.4 of it, and some lie between.", "The hybrid's gaps of these glasses can miss those of real films by about 2 eV either way. Silica's is 9.9 eV against a measured 8.9 (Afanas'ev and Stesmans, 2000)."], "against_photoemission": "This very pair wasn't compared. In the check's Al₂O₃ on Si, the insulator's conduction edge over the channel's valence edge is 1.37 eV below the median of 4 series of measurements (whose values span 0.6 eV), and the barrier for holes is 1.87 eV above the median of 6 series of measurements (whose values span 1.0 eV). In the check's Al₂Hf₂O₇ on Si, the insulator's conduction edge over the channel's valence edge is 0.76 eV below one group's measured value, and the barrier for holes is 1.77 eV above one group's measured value. In the check's AlLaO₃ on Si, the insulator's conduction edge over the channel's valence edge is within 0.1 eV of one group's measured value, and the barrier for holes is 0.36 eV above what follows from that group's gap of the insulator. In the check's Si₀.₆Hf₀.₄O₂ on Si, the insulator's conduction edge over the channel's valence edge is 0.28 eV above one group's measured value, and the barrier for holes is 1.22 eV above one group's measured value. In the check's SiO₂ on Si, the insulator's conduction edge over the channel's valence edge is 0.11 eV below the median of 3 series of measurements (whose values span 0.2 eV), and the barrier for holes is 1.13 eV above the median of 5 series of measurements (whose values span 0.5 eV). This design may miss by another amount.", "this_stack": {"electron_barrier_ev": 1.301, "hole_barrier_ev": 6.137, "r2scan_gap_at_one_k_point_ev": 1.26}, "mean_of_all_stacks": {"electron_barrier_ev": 2.239, "hole_barrier_ev": 5.199, "percent_with_a_gap": 80.0}, "partly_crystallised": false, "strongest_bragg_peak_of_the_cations": 0.21, "mean_atom_of_the_channel_faces": {"bonds_to_insulator_anions": 2.0, "bonds_to_insulator_cations": 0.0, "bonds_along_the_face": 0.0, "share_with_under_four_bonds": 0.0}, "largest_force_left_ev_angstrom": 0.112, "quench_ps": 13.8, "structure_from_learned_potential": {"lattice_angstrom": [[10.88, 0.0, 0.0], [0.0, 10.88, 0.0], [0.0, 0.0, 33.108]], "sites_fractional": [["Si", 0.021, 0.0289, 0.4112], ["Si", 0.2391, 0.225, 0.4104], ["Si", 0.9745, 0.4702, 0.4078], ["Si", 0.2682, 0.7707, 0.4105], ["Si", 0.4913, 0.959, 0.4119], ["Si", 0.7498, 0.285, 0.4164], ["Si", 0.5247, 0.5278, 0.408], ["Si", 0.7292, 0.7333, 0.4053], ["Si", 0.1248, 0.3657, 0.3697], ["Si", 0.385, 0.1167, 0.3727], ["Si", 0.1248, 0.8805, 0.3708], ["Si", 0.3718, 0.6262, 0.3696], ["Si", 0.6244, 0.3811, 0.3682], ["Si", 0.8642, 0.1314, 0.3748], ["Si", 0.6219, 0.8686, 0.3646], ["Si", 0.8778, 0.6232, 0.3691], ["Si", 0.9939, 0.2455, 0.3293], ["Si", 0.2536, 0.0007, 0.3293], ["Si", 0.0025, 0.7522, 0.3295], ["Si", 0.2472, 0.4977, 0.3296], ["Si", 0.5003, 0.2484, 0.3299], ["Si", 0.7512, 0.0035, 0.3297], ["Si", 0.4942, 0.7452, 0.3264], ["Si", 0.7516, 0.5018, 0.3274], ["Si", 0.125, 0.125, 0.2875], ["Si", 0.375, 0.375, 0.2875], ["Si", 0.125, 0.625, 0.2875], ["Si", 0.375, 0.875, 0.2875], ["Si", 0.625, 0.125, 0.2875], ["Si", 0.875, 0.375, 0.2875], ["Si", 0.625, 0.625, 0.2875], ["Si", 0.875, 0.875, 0.2875], ["Si", 0.0, 0.0, 0.2465], ["Si", 0.25, 0.25, 0.2465], ["Si", 0.0, 0.5, 0.2465], ["Si", 0.25, 0.75, 0.2465], ["Si", 0.5, 0.0, 0.2465], ["Si", 0.75, 0.25, 0.2465], ["Si", 0.5, 0.5, 0.2465], ["Si", 0.75, 0.75, 0.2465], ["Si", 0.125, 0.375, 0.2054], ["Si", 0.375, 0.125, 0.2054], ["Si", 0.125, 0.875, 0.2054], ["Si", 0.375, 0.625, 0.2054], ["Si", 0.625, 0.375, 0.2054], ["Si", 0.875, 0.125, 0.2054], ["Si", 0.625, 0.875, 0.2054], ["Si", 0.875, 0.625, 0.2054], ["Si", 0.0, 0.25, 0.1643], ["Si", 0.25, 0.0, 0.1643], ["Si", 0.0, 0.75, 0.1643], ["Si", 0.25, 0.5, 0.1643], ["Si", 0.5, 0.25, 0.1643], ["Si", 0.75, 0.0, 0.1643], ["Si", 0.5, 0.75, 0.1643], ["Si", 0.75, 0.5, 0.1643], ["Si", 0.125, 0.125, 0.1232], ["Si", 0.375, 0.375, 0.1232], ["Si", 0.125, 0.625, 0.1232], ["Si", 0.375, 0.875, 0.1232], ["Si", 0.625, 0.125, 0.1232], ["Si", 0.875, 0.375, 0.1232], ["Si", 0.625, 0.625, 0.1232], ["Si", 0.875, 0.875, 0.1232], ["Si", 0.0026, 0.9991, 0.0792], ["Si", 0.2543, 0.2502, 0.0829], ["Si", 0.9957, 0.501, 0.0813], ["Si", 0.2493, 0.7562, 0.0822], ["Si", 0.4968, 0.0005, 0.0806], ["Si", 0.7586, 0.2447, 0.0796], ["Si", 0.505, 0.4922, 0.0834], ["Si", 0.7436, 0.7563, 0.0819], ["Si", 0.1264, 0.369, 0.0429], ["Si", 0.3803, 0.1349, 0.0392], ["Si", 0.1395, 0.8869, 0.0367], ["Si", 0.3748, 0.6189, 0.0472], ["Si", 0.637, 0.3792, 0.0404], ["Si", 0.879, 0.116, 0.0336], ["Si", 0.6115, 0.8689, 0.0378], ["Si", 0.8699, 0.6359, 0.0416], ["Si", 0.0334, 0.2337, 0.9971], ["Si", 0.2495, 0.0378, 0.9922], ["Si", 0.0218, 0.7377, 0.0031], ["Si", 0.2282, 0.5234, 0.0067], ["Si", 0.5372, 0.2328, 0.0005], ["Si", 0.7203, 0.002, 0.9946], ["Si", 0.4995, 0.7135, 0.9999], ["Si", 0.7289, 0.5332, 0.9992], ["O", 0.3506, 0.0923, 0.5825], ["O", 0.628, 0.1192, 0.9876], ["O", 0.3294, 0.9002, 0.7477], ["Al", 0.1786, 0.886, 0.7211], ["Si", 0.6472, 0.7321, 0.6871], ["O", 0.7468, 0.2988, 0.8305], ["O", 0.6704, 0.2659, 0.4586], ["O", 0.2901, 0.0014, 0.8665], ["O", 0.6936, 0.349, 0.6336], ["O", 0.8148, 0.2721, 0.7437], ["Al", 0.3673, 0.2381, 0.8384], ["O", 0.7394, 0.7478, 0.8031], ["Si", 0.1777, 0.07, 0.8431], ["O", 0.3463, 0.6861, 0.6283], ["Si", 0.3513, 0.6832, 0.5782], ["O", 0.2888, 0.5173, 0.9614], ["Al", 0.9265, 0.4366, 0.934], ["O", 0.3656, 0.4239, 0.7559], ["O", 0.6001, 0.3956, 0.8889], ["O", 0.5443, 0.9668, 0.8988], ["O", 0.3376, 0.1944, 0.7269], ["O", 0.2343, 0.7577, 0.5637], ["O", 0.4397, 0.1952, 0.8858], ["O", 0.4826, 0.3743, 0.6014], ["O", 0.8903, 0.2761, 0.5969], ["Si", 0.9457, 0.1575, 0.5732], ["O", 0.5301, 0.1631, 0.6353], ["O", 0.1953, 0.7137, 0.9195], ["Si", 0.6083, 0.8007, 0.5567], ["O", 0.8661, 0.3781, 0.4247], ["O", 0.5484, 0.5838, 0.8303], ["O", 0.1177, 0.6225, 0.0003], ["O", 0.8019, 0.9945, 0.7418], ["O", 0.3775, 0.8672, 0.4246], ["O", 0.2821, 0.1755, 0.6474], ["Si", 0.0432, 0.7047, 0.9159], ["O", 0.2611, 0.327, 0.5693], ["Al", 0.4805, 0.4824, 0.7916], ["O", 0.7423, 0.5168, 0.7741], ["O", 0.4082, 0.7356, 0.9606], ["O", 0.5787, 0.9744, 0.4536], ["O", 0.0302, 0.883, 0.7387], ["O", 0.3953, 0.5923, 0.8974], ["O", 0.0398, 0.5334, 0.4457], ["O", 0.0059, 0.4201, 0.7566], ["O", 0.7264, 0.8162, 0.6551], ["Si", 0.7906, 0.6514, 0.7676], ["O", 0.9902, 0.7854, 0.8784], ["Al", 0.7428, 0.135, 0.8553], ["O", 0.8328, 0.0552, 0.5802], ["O", 0.1346, 0.1308, 0.9819], ["O", 0.6232, 0.9446, 0.5684], ["Si", 0.5517, 0.3126, 0.64], ["Al", 0.6828, 0.6683, 0.8481], ["O", 0.6129, 0.6227, 0.9859], ["Al", 0.3591, 0.4017, 0.4749], ["O", 0.4179, 0.6423, 0.7621], ["O", 0.0782, 0.1309, 0.5924], ["O", 0.4135, 0.3944, 0.8343], ["Si", 0.5562, 0.2589, 0.9101], ["Al", 0.7326, 0.3593, 0.7786], ["O", 0.1935, 0.0409, 0.7093], ["Al", 0.4786, 0.497, 0.8697], ["O", 0.4091, 0.9556, 0.6475], ["Al", 0.3795, 0.8109, 0.6622], ["Al", 0.2147, 0.6312, 0.6595], ["O", 0.3022, 0.5496, 0.693], ["O", 0.9686, 0.9827, 0.4534], ["O", 0.505, 0.7778, 0.6981], ["Si", 0.9515, 0.9887, 0.7604], ["O", 0.5686, 0.9037, 0.7724], ["Al", 0.2233, 0.1879, 0.5913], ["Si", 0.6807, 0.9128, 0.9046], ["O", 0.7692, 0.9851, 0.5059], ["O", 0.7937, 0.9859, 0.8758], ["O", 0.1809, 0.0243, 0.796], ["O", 0.6288, 0.6307, 0.4203], ["O", 0.2432, 0.4982, 0.4874], ["Al", 0.5929, 0.2698, 0.5036], ["O", 0.2278, 0.7851, 0.6827], ["Si", 0.7157, 0.0473, 0.551], ["Al", 0.7355, 0.916, 0.7887], ["O", 0.7674, 0.8167, 0.4451], ["O", 0.7327, 0.9319, 0.9504], ["O", 0.479, 0.4675, 0.4494], ["Si", 0.7535, 0.4008, 0.8693], ["Si", 0.7473, 0.6905, 0.6265], ["O", 0.9523, 0.1586, 0.5242], ["O", 0.1311, 0.1269, 0.4217], ["Al", 0.2945, 0.0644, 0.7624], ["O", 0.9153, 0.4076, 0.661], ["O", 0.0003, 0.323, 0.961], ["Si", 0.035, 0.5594, 0.7461], ["O", 0.1073, 0.5585, 0.6292], ["Al", 0.9469, 0.0103, 0.5037], ["O", 0.6818, 0.7763, 0.8856], ["Al", 0.9866, 0.2743, 0.7359], ["Si", 0.8305, 0.2969, 0.6414], ["Si", 0.979, 0.5401, 0.653], ["O", 0.0064, 0.5625, 0.9155], ["O", 0.1088, 0.2683, 0.6993], ["O", 0.572, 0.3587, 0.7709], ["O", 0.3302, 0.0144, 0.9521], ["O", 0.6264, 0.7926, 0.5081], ["Si", 0.3172, 0.6421, 0.9348], ["O", 0.7205, 0.7141, 0.7288], ["O", 0.5078, 0.2882, 0.9546], ["Al", 0.4747, 0.2936, 0.7312], ["O", 0.4565, 0.3518, 0.5195], ["Al", 0.9443, 0.9238, 0.8588], ["O", 0.3676, 0.545, 0.5616], ["O", 0.3073, 0.2724, 0.4506], ["O", 0.7706, 0.54, 0.8573], ["O", 0.5907, 0.1473, 0.7331], ["Al", 0.5549, 0.0696, 0.7787], ["O", 0.9946, 0.1276, 0.7572], ["O", 0.6743, 0.1801, 0.8997], ["O", 0.6466, 0.6149, 0.6557], ["O", 0.4729, 0.7602, 0.568], ["O", 0.2128, 0.216, 0.8415], ["O", 0.5036, 0.3516, 0.6836], ["O", 0.8809, 0.6297, 0.6297], ["O", 0.6811, 0.0632, 0.8116], ["Al", 0.751, 0.1414, 0.7181], ["O", 0.8988, 0.9331, 0.8046], ["O", 0.9377, 0.654, 0.7669], ["O", 0.0229, 0.5927, 0.6976], ["O", 0.0184, 0.906, 0.534], ["O", 0.708, 0.7146, 0.5803], ["O", 0.1759, 0.5968, 0.759], ["Al", 0.4567, 0.8019, 0.7517], ["O", 0.0644, 0.6514, 0.5116], ["O", 0.819, 0.1792, 0.6714], ["Al", 0.3952, 0.0245, 0.9043], ["Si", 0.6829, 0.8913, 0.4766], ["O", 0.4173, 0.1312, 0.7967], ["Si", 0.1407, 0.5952, 0.4749], ["O", 0.6451, 0.1715, 0.5394], ["O", 0.2069, 0.7102, 0.4506], ["Si", 0.4052, 0.0872, 0.6272], ["Si", 0.3078, 0.553, 0.7405], ["O", 0.7936, 0.4839, 0.9594], ["O", 0.0439, 0.045, 0.862], ["Si", 0.222, 0.1785, 0.6937], ["Al", 0.1013, 0.7787, 0.538], ["O", 0.9868, 0.773, 0.9567], ["Si", 0.3882, 0.398, 0.5652], ["O", 0.8599, 0.3473, 0.8955]]}, "structure_after_r2scan": {"lattice_angstrom": [[10.88, 0.0, 0.0], [0.0, 10.88, 0.0], [0.0, 0.0, 33.108]], "sites_fractional": [["Si", 0.0193, 0.0282, 0.411], ["Si", 0.2346, 0.2235, 0.411], ["Si", 0.9743, 0.4694, 0.4078], ["Si", 0.2656, 0.772, 0.4108], ["Si", 0.4863, 0.9588, 0.4112], ["Si", 0.7532, 0.284, 0.415], ["Si", 0.5255, 0.523, 0.4088], ["Si", 0.7248, 0.7303, 0.4062], ["Si", 0.1239, 0.3654, 0.3699], ["Si", 0.3827, 0.1183, 0.3732], ["Si", 0.1235, 0.8805, 0.3709], ["Si", 0.3702, 0.6239, 0.3716], ["Si", 0.6253, 0.3803, 0.368], ["Si", 0.8645, 0.1303, 0.3745], ["Si", 0.6201, 0.8672, 0.3652], ["Si", 0.8768, 0.6237, 0.3702], ["Si", 0.9938, 0.2456, 0.3291], ["Si", 0.2531, 0.0005, 0.3292], ["Si", 0.0015, 0.7514, 0.3295], ["Si", 0.2469, 0.4972, 0.3297], ["Si", 0.4997, 0.2479, 0.3297], ["Si", 0.7499, 0.002, 0.3296], ["Si", 0.4924, 0.743, 0.3269], ["Si", 0.7519, 0.5024, 0.3274], ["Si", 0.125, 0.125, 0.2875], ["Si", 0.375, 0.375, 0.2875], ["Si", 0.125, 0.625, 0.2875], ["Si", 0.375, 0.875, 0.2875], ["Si", 0.625, 0.125, 0.2875], ["Si", 0.875, 0.375, 0.2875], ["Si", 0.625, 0.625, 0.2875], ["Si", 0.875, 0.875, 0.2875], ["Si", 0.0, 0.0, 0.2465], ["Si", 0.25, 0.25, 0.2465], ["Si", 0.0, 0.5, 0.2465], ["Si", 0.25, 0.75, 0.2465], ["Si", 0.5, 0.0, 0.2465], ["Si", 0.75, 0.25, 0.2465], ["Si", 0.5, 0.5, 0.2465], ["Si", 0.75, 0.75, 0.2465], ["Si", 0.125, 0.375, 0.2054], ["Si", 0.375, 0.125, 0.2054], ["Si", 0.125, 0.875, 0.2054], ["Si", 0.375, 0.625, 0.2054], ["Si", 0.625, 0.375, 0.2054], ["Si", 0.875, 0.125, 0.2054], ["Si", 0.625, 0.875, 0.2054], ["Si", 0.875, 0.625, 0.2054], ["Si", 0.0, 0.25, 0.1643], ["Si", 0.25, 0.0, 0.1643], ["Si", 0.0, 0.75, 0.1643], ["Si", 0.25, 0.5, 0.1643], ["Si", 0.5, 0.25, 0.1643], ["Si", 0.75, 0.0, 0.1643], ["Si", 0.5, 0.75, 0.1643], ["Si", 0.75, 0.5, 0.1643], ["Si", 0.125, 0.125, 0.1232], ["Si", 0.375, 0.375, 0.1232], ["Si", 0.125, 0.625, 0.1232], ["Si", 0.375, 0.875, 0.1232], ["Si", 0.625, 0.125, 0.1232], ["Si", 0.875, 0.375, 0.1232], ["Si", 0.625, 0.625, 0.1232], ["Si", 0.875, 0.875, 0.1232], ["Si", 0.0018, 0.9995, 0.0793], ["Si", 0.2532, 0.2505, 0.0834], ["Si", 0.9957, 0.5011, 0.0817], ["Si", 0.2489, 0.7559, 0.0825], ["Si", 0.4973, 0.9997, 0.0811], ["Si", 0.7572, 0.2446, 0.0799], ["Si", 0.5046, 0.4924, 0.0838], ["Si", 0.7435, 0.7552, 0.0821], ["Si", 0.1242, 0.368, 0.0434], ["Si", 0.3777, 0.1329, 0.0403], ["Si", 0.138, 0.8857, 0.0369], ["Si", 0.3731, 0.6174, 0.0477], ["Si", 0.6346, 0.3783, 0.0407], ["Si", 0.8761, 0.1157, 0.0339], ["Si", 0.6093, 0.8666, 0.0383], ["Si", 0.8684, 0.6333, 0.0416], ["Si", 0.0301, 0.2328, 0.9985], ["Si", 0.2456, 0.0369, 0.9943], ["Si", 0.0208, 0.7357, 0.0042], ["Si", 0.2265, 0.5218, 0.0076], ["Si", 0.5334, 0.2299, 0.0023], ["Si", 0.7167, 0.0009, 0.996], ["Si", 0.4976, 0.7114, 0.0008], ["Si", 0.7263, 0.5311, 0.9996], ["O", 0.3393, 0.0844, 0.5826], ["O", 0.6232, 0.1168, 0.9879], ["O", 0.3239, 0.8985, 0.7489], ["Al", 0.1731, 0.8837, 0.7224], ["Si", 0.6336, 0.7252, 0.6862], ["O", 0.7349, 0.2962, 0.8321], ["O", 0.675, 0.2611, 0.4575], ["O", 0.2858, 0.0003, 0.8675], ["O", 0.6851, 0.3407, 0.6336], ["O", 0.8081, 0.2699, 0.7462], ["Al", 0.362, 0.2366, 0.8394], ["O", 0.736, 0.7449, 0.8021], ["Si", 0.1732, 0.0684, 0.8442], ["O", 0.3264, 0.6866, 0.6274], ["Si", 0.3452, 0.6828, 0.5776], ["O", 0.2865, 0.5152, 0.962], ["Al", 0.9226, 0.4335, 0.9347], ["O", 0.3555, 0.4228, 0.7559], ["O", 0.5927, 0.3936, 0.8903], ["O", 0.5393, 0.9664, 0.9001], ["O", 0.3295, 0.1945, 0.7273], ["O", 0.2385, 0.7647, 0.5592], ["O", 0.4343, 0.194, 0.8865], ["O", 0.4733, 0.3729, 0.6017], ["O", 0.8879, 0.2755, 0.598], ["Si", 0.9363, 0.155, 0.5731], ["O", 0.5193, 0.1593, 0.6352], ["O", 0.192, 0.7097, 0.9196], ["Si", 0.6, 0.8088, 0.557], ["O", 0.8673, 0.3776, 0.4261], ["O", 0.5419, 0.583, 0.8298], ["O", 0.116, 0.6202, 0.0003], ["O", 0.7967, 0.9939, 0.7431], ["O", 0.3742, 0.8678, 0.4263], ["O", 0.2738, 0.1709, 0.6474], ["Si", 0.0397, 0.7019, 0.9168], ["O", 0.2547, 0.323, 0.5699], ["Al", 0.4705, 0.4831, 0.7917], ["O", 0.747, 0.5111, 0.7781], ["O", 0.4052, 0.7336, 0.9614], ["O", 0.572, 0.9769, 0.4538], ["O", 0.0246, 0.8837, 0.7397], ["O", 0.3929, 0.5917, 0.8978], ["O", 0.0407, 0.5307, 0.4462], ["O", 0.0015, 0.4214, 0.7527], ["O", 0.7196, 0.8164, 0.6585], ["Si", 0.7819, 0.6458, 0.7666], ["O", 0.9864, 0.7839, 0.8792], ["Al", 0.7336, 0.1332, 0.8567], ["O", 0.8182, 0.0597, 0.5807], ["O", 0.132, 0.1305, 0.9833], ["O", 0.6079, 0.954, 0.5679], ["Si", 0.5418, 0.3086, 0.6394], ["Al", 0.6768, 0.6673, 0.8479], ["O", 0.6112, 0.6221, 0.986], ["Al", 0.3549, 0.4032, 0.4739], ["O", 0.4109, 0.6401, 0.7616], ["O", 0.0686, 0.1262, 0.5928], ["O", 0.4089, 0.3927, 0.8344], ["Si", 0.5493, 0.2566, 0.9118], ["Al", 0.7233, 0.356, 0.7805], ["O", 0.1895, 0.0381, 0.7102], ["Al", 0.4738, 0.4957, 0.8699], ["O", 0.4004, 0.9524, 0.6486], ["Al", 0.3662, 0.8068, 0.6614], ["Al", 0.1981, 0.6279, 0.66], ["O", 0.2934, 0.5463, 0.6919], ["O", 0.9629, 0.9806, 0.453], ["O", 0.4927, 0.7727, 0.6973], ["Si", 0.9466, 0.9889, 0.7617], ["O", 0.565, 0.9013, 0.7715], ["Al", 0.2139, 0.1827, 0.5899], ["Si", 0.6756, 0.9119, 0.9059], ["O", 0.7611, 0.9844, 0.5064], ["O", 0.7885, 0.9859, 0.8768], ["O", 0.1752, 0.0229, 0.7968], ["O", 0.6262, 0.6278, 0.4228], ["O", 0.2472, 0.5071, 0.4873], ["Al", 0.5868, 0.2748, 0.4998], ["O", 0.2184, 0.7818, 0.6841], ["Si", 0.7043, 0.0531, 0.5495], ["Al", 0.7309, 0.9143, 0.7897], ["O", 0.7604, 0.8134, 0.447], ["O", 0.7288, 0.9299, 0.9513], ["O", 0.4854, 0.4551, 0.4504], ["Si", 0.7459, 0.3987, 0.8713], ["Si", 0.7411, 0.7001, 0.626], ["O", 0.9433, 0.1563, 0.5246], ["O", 0.1281, 0.1252, 0.4241], ["Al", 0.2879, 0.0634, 0.763], ["O", 0.9031, 0.414, 0.6601], ["O", 0.9966, 0.3207, 0.9616], ["Si", 0.0302, 0.5606, 0.7428], ["O", 0.0987, 0.5573, 0.6253], ["Al", 0.9398, 0.009, 0.5027], ["O", 0.6767, 0.7781, 0.8845], ["Al", 0.9784, 0.2723, 0.7354], ["Si", 0.8242, 0.2968, 0.6414], ["Si", 0.9719, 0.5418, 0.6498], ["O", 0.0007, 0.5602, 0.9157], ["O", 0.0994, 0.2623, 0.6985], ["O", 0.5648, 0.3638, 0.7696], ["O", 0.3244, 0.0131, 0.9534], ["O", 0.6119, 0.7974, 0.5087], ["Si", 0.3146, 0.64, 0.9356], ["O", 0.6977, 0.6935, 0.7286], ["O", 0.5012, 0.2855, 0.9561], ["Al", 0.4668, 0.2937, 0.7313], ["O", 0.4495, 0.3523, 0.52], ["Al", 0.9395, 0.9228, 0.8607], ["O", 0.3599, 0.5433, 0.5626], ["O", 0.2991, 0.2727, 0.452], ["O", 0.7598, 0.5386, 0.8599], ["O", 0.5859, 0.148, 0.7343], ["Al", 0.5493, 0.0672, 0.7791], ["O", 0.9891, 0.1279, 0.7583], ["O", 0.6685, 0.1797, 0.9013], ["O", 0.6353, 0.618, 0.6514], ["O", 0.4747, 0.7536, 0.5735], ["O", 0.2079, 0.2142, 0.8419], ["O", 0.4956, 0.3481, 0.6833], ["O", 0.8737, 0.6381, 0.6306], ["O", 0.6736, 0.0597, 0.8128], ["Al", 0.7461, 0.1413, 0.7193], ["O", 0.8936, 0.933, 0.8059], ["O", 0.9277, 0.6555, 0.7603], ["O", 0.0314, 0.5925, 0.6936], ["O", 0.0136, 0.9076, 0.534], ["O", 0.7108, 0.7343, 0.5801], ["O", 0.1687, 0.5991, 0.7577], ["Al", 0.4513, 0.8003, 0.7513], ["O", 0.0626, 0.65, 0.5124], ["O", 0.8197, 0.1841, 0.674], ["Al", 0.3894, 0.0219, 0.906], ["Si", 0.6737, 0.8918, 0.4763], ["O", 0.4119, 0.1307, 0.7968], ["Si", 0.1388, 0.5979, 0.4747], ["O", 0.6369, 0.1783, 0.5373], ["O", 0.1999, 0.7181, 0.4518], ["Si", 0.3953, 0.0823, 0.627], ["Si", 0.3002, 0.5516, 0.7394], ["O", 0.7884, 0.4804, 0.9593], ["O", 0.0395, 0.0434, 0.8629], ["Si", 0.215, 0.1752, 0.6936], ["Al", 0.1019, 0.783, 0.5348], ["O", 0.9854, 0.7705, 0.9575], ["Si", 0.3808, 0.3959, 0.5645], ["O", 0.8565, 0.3447, 0.8954]]}, "definitions": "The barrier for holes is the channel's valence edge less the insulator's, and that for electrons is the insulator's conduction edge less the channel's. By our own rule, the glass's valence edge passes over one filled level for every 20 anions, which in oxides usually puts it 0.2 to 0.7 eV under the highest, and with nitrogen can put it further. Its conduction edge passes over up to as many empty levels that are spread over fewer than ten atoms.", "run_times": ["r²SCAN and HSE06 on the channel's crystal in our DFT code (8 atoms): 26 s on 16 vCPUs (Intel Xeon).", "melt, quench and vibrations of the glass with PET-MAD, 6 runs (121 atoms): 1,973 to 2,787 s each on 4 vCPUs (AMD EPYC).", "r²SCAN relaxation of the glass in our DFT code, 6 runs (121 atoms): 88 to 274 s each on 16 vCPUs (AMD EPYC).", "levels of the glass in our DFT code, once with HSE06 and twice with dielectric-dependent PBE0, 6 runs (121 atoms): 221 to 248 s each on 16 vCPUs (AMD EPYC).", "melt and quench of the insulator on the channel with PET-MAD, 10 runs (236 atoms): 491 to 3,204 s each on 16 vCPUs (AMD EPYC, Intel Xeon).", "r²SCAN relaxation of the stack in our DFT code, 10 runs (236 atoms): 77 to 493 s each on 16 vCPUs (AMD EPYC, Intel Xeon)."]}